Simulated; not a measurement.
{"formula": "Cu2GeTe2", "space_group": "C2/c", "property": "relaxed structure and formation energy", "method": {"name": "r²SCAN+rVV10", "program": "dft", "known_error": "On layered crystals in our tests, it missed measured formation enthalpies by 0.08 eV per atom and volumes by 1.9% on average. Its competing phases and elements may have used any of our builds. Put on one zero, their energies agreed within 0.13 meV per atom in nine of ten, but about one magnetic run in fifty ended in another state."}, "notes": ["A learned potential took the relaxation's first steps, and DFT finished it. No distortion of lower symmetry was looked for, except any that an order of spins or orbitals brings, so the crystal may be unstable against one.", "The values with spin–orbit coupling rest on a further run, with no atom moved. All the others leave it out.", "The hull is built from a list of measured and predicted phases of these elements, in the same method. Most of those were relaxed by a learned potential and then loosely by DFT, which in a few left the potential's cell as it was.", "In our tests the cohesive energies of 22 transition metals missed by 0.4 eV per atom on average, and a compound carries its elements' errors in proportion.", "A label such as Te1 counts that element's sites, in the structure's order.", "The formation energy is relative to fcc Cu, diamond Ge and trigonal Te.", "Our list of phases has no other structure of this formula, so none was compared.", "r²SCAN+rVV10 puts Cu's and Ag's filled d levels too high, so such a compound's gap is typically 0.6 to 1.1 eV too narrow, and can close."], "caution": "Some of these results are doubtful; see the notes after them.", "values": {"formation_energy_eV_per_atom": 0.039, "energy_above_hull_meV_per_atom": 133, "cohesive_energy_eV_per_atom": 3.43, "band_gap_eV": 0.0, "states_at_fermi_level_per_eV_per_atom": 0.014, "unenhanced_sommerfeld_coefficient_mJ_per_K2_per_mol_of_atoms": 0.03, "density_g_per_cm3": 6.36, "volume_Å3_per_atom": 23.75, "magnetic_order": "none", "formation_energy_with_spin_orbit_eV_per_atom": 0.046, "band_gap_with_spin_orbit_eV": 0.0, "states_at_fermi_level_with_spin_orbit_per_eV_per_atom": 0.015, "dimensions_of_bonding": 2, "is_polar": false, "nearest_neighbours_Å": {"Cu–Cu": 2.49, "Cu–Te": 2.55, "Cu–Ge": 2.61}, "neighbours": {"Cu": "4 Cu (1 at 2.49, 2 at 3.00 and 1 at 3.12 Å), 3 Te (1 at 2.55, 1 at 2.57 and 1 at 2.65 Å) and 2 Ge at 2.61 and 3.20 Å", "Ge": "4 Cu (2 at 2.61 and 2 at 3.20 Å) and 6 Te at 2.88 to 3.37 Å", "Te1": "4 Cu (2 at 2.57 and 2 at 2.65 Å) and 3 Ge (2 at 3.25 and 1 at 3.37 Å)", "Te2": "2 Cu at 2.55 Å (114° apart) and 3 Ge (1 at 2.88 and 2 at 2.98 Å)"}, "shortest_distances_of_other_pairs_Å": {"Ge–Ge": 3.82}, "lowest_mixture_of_other_formulas": [{"formula": "Cu3GeTe4", "space_group": "I-42m", "share_of_atoms": 0.8, "formation_energy_eV_per_atom": -0.117, "structure_is_by_analogy": true}, {"formula": "Cu", "share_of_atoms": 0.1}, {"formula": "Ge", "share_of_atoms": 0.1}], "energy_above_that_mixture_meV_per_atom": 133}, "structure": {"cell": {"a": 8.145, "b": 12.682, "c": 5.893, "beta": 128.71}, "sites": [["Cu", "8f", 0.1797, 0.0223, 0.0855], ["Ge", "4e", 0, 0.4043, 0.25], ["Te", "4e", 0, 0.1389, 0.25], ["Te", "4e", 0, 0.6314, 0.25]], "relaxed_in": "r²SCAN+rVV10", "before_relaxation": {"source": "a calculated one from the Alexandria database", "space_group": "C2/c", "cell": {"a": 8.273, "b": 13.015, "c": 5.975, "beta": 128.84}, "sites": [["Cu", "8f", 0.1834, 0.0196, 0.0979], ["Ge", "4e", 0, 0.4009, 0.25], ["Te", "4e", 0, 0.1368, 0.25], ["Te", "4e", 0, 0.6263, 0.25]]}}, "notes_on_the_results": {"notes": ["The states at the Fermi level are averaged over about 0.1 eV. The mesh of k-points doesn't resolve so few, so they and the Sommerfeld coefficient are only rough.", "Through its 3 Te, Cu shares edges with 1 Cu and 2 Ge, and corners with 5 Cu (Cu–Te–Cu 70 to 114°) and 5 Ge. Through its 6 Te, Ge shares edges with 4 Cu and 4 Ge, and corners with 10 Cu and 4 Ge (Ge–Te–Ge 161 to 163°).", "The strongest bonds, judged by their lengths, form layers, and the shortest contact between those is Ge–Te at 3.37 Å.", "No lower state came from starting with parallel spins.", "Any gap is under 0.05 eV, as the valence and conduction bands touch or nearly do.", "With spin–orbit coupling it has no gap, as the valence and conduction bands touch. Without it there is none, as they touch."]}, "run_times": {"relaxation_and_ground_state": ["The learned potential PET-MAD, first guess at the structure, which DFT may not use (10 atoms): 17 s on 4 vCPUs (AMD EPYC).", "r²SCAN+rVV10 single point, 2 runs (10 atoms): 15 s (144 k-points, light settings) and 19 s (36 k-points, spin-polarised) on 4 vCPUs (Intel Xeon).", "r²SCAN+rVV10 single point, 3 runs (10 atoms): from 4 s (192 k-points) to 17 s (144 k-points, spin-polarised, light settings) on 16 vCPUs, summing to 29 s.", "r²SCAN+rVV10 relaxation, 2 runs (10 atoms): 12 s (75 k-points, 10 steps) and 36 s (384 k-points, 5 steps) on 16 vCPUs (Intel Xeon).", "r²SCAN+rVV10 single point with band energies, 3 runs (10 atoms, 189 k-points): from 8 s (bands at 30 k-points) to 19 s (bands at 279 k-points) on 16 vCPUs, summing to 37 s.", "r²SCAN+rVV10 single point with density of states (10 atoms, 90 k-points, 720-point k-mesh for the density of states): 26 s on 16 vCPUs (Intel Xeon).", "r²SCAN+rVV10+SOC single point with density of states (10 atoms, 90 k-points, 720-point k-mesh for the density of states): 6.1 min on 16 vCPUs (Intel Xeon).", "r²SCAN+rVV10+SOC single point with band energies (10 atoms, 90 k-points, bands at 13 k-points): 27 s on 16 vCPUs (Intel Xeon).", "Together these used 2.4 vCPU-hours."]}}